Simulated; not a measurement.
{"step": "OH* → H* + O*", "face": "NiSi(111)", "about": "Part of a network of reactions for the thermal atomic layer deposition of NiSi on itself. The slab was cut from the crystal at rev-vdW-DF2's lattice (a = 5.156, b = 3.364, c = 5.600 Å), and is 8.2 Å thick, with its lowest 57% of atoms held and Ni and Si outermost. In rev-vdW-DF2 it had the lowest surface energy, by only 1 to 3%, of 39 endings of 9 low-index faces that aren't polar, each in its smallest cell, at chemical potentials midway between those of the film's equilibria with its two neighbouring solids. In rev-vdW-DF2's tests of this slab with Cl, CO and an adatom, a finer k-mesh than the energies' moved an energy of adsorption by up to 0.01 eV (0.8%), a wider cell (where the site was the same) by 0.009 eV (0.7%), and more held layers by 0.03 eV (2.3%), where the percentages are of those energies' mean size.", "method": "Plane-wave PAW DFT in our DFT code. rev-vdW-DF2 made the structures and vibrations, from starts that learned potentials proposed, and r²SCAN+rVV10, optB88-vdW and RPBE are single points on those structures. optB88-vdW is close kin to rev-vdW-DF2, so their agreement shows little, and RPBE has no dispersion, so it binds large fragments too weakly. A star marks what is adsorbed. Each fragment is alone in its cell on a clean face, where a film that grows is crowded and rough. Energies are electronic, with no zero-point energy unless they say so. The slab is Ni42Si48, with its lowest 51 atoms held, in a cell of 1.16 nm² by 22.5 Å, with a dipole correction. Its k-mesh is 2×2 shifted for structures and 3×3 shifted for energies, which are extrapolated from a Gaussian smearing of 0.2 eV. Each energy had a search for lower electronic states. rev-vdW-DF2's also tested for a magnet, and the other methods have spin only where it found one. Wavenumbers are with the slab held still, so by the reduced mass the stretch of a bond to one of its atoms is too low, by up to about half where that atom is much the lighter. Reactants and products are each at their lowest found, and apart, from runs that aren't among those timed here. Atoms count as bonded within 1.22 times the sum of their covalent radii plus 0.1 Å, and hollows of different stacking aren't told apart.", "search": "The learned potential PET-MAD began 18 scans and 40 guesses with the bonds half made, and refined the lowest, which it also tried at 24 other places. Another learned potential climbed from 32 copies of the lowest tops. DFT tried 2 of the lowest paths, and a lower one may exist. Moves between sites and conformers are taken to be faster than the step. One calculator jumped between all these structures, which is the likely cause of any warning on its trajectory's energy.", "known_errors": ["Against 15 barriers of small molecules on Ru, Rh, Ir and NiAl, derived from measurements (three are those of functionals that match molecular beams, one of them RPBE), the mean absolute error was 0.41 eV (46% of the mean size) in rev-vdW-DF2, 0.50 (55%) in r²SCAN+rVV10, 0.35 (39%) in optB88-vdW and 0.16 (18%) in RPBE. On average rev-vdW-DF2 put the 7 from the gas 0.56 eV (77%) too low, the 5 splittings on the surface 0.29 eV (31%) too low and the 3 recombinations 0.28 eV (22%) too high. In rev-vdW-DF2, 29 differences between them of over 0.2 eV (0.87 on average) were 58% off, and 86% had the right sign. So rev-vdW-DF2 missed our pass mark (0.2 eV and 25%, with differences under 50% off and 85% right in sign). RPBE met it. Trends between faces are barely tested. No measured case had a halogen, a precursor or a large ligand, or was on Mo or a silicide.", "A random 162 steps were searched again on PET-MAD alone, about three times as hard and from another seed. In rev-vdW-DF2 its top was over 0.1 eV lower (about 14% of a typical barrier) in 24, and that much higher in 11. Only 10 of the lower ones were converged saddles that lead to the products, and those were at most 0.5 eV lower.", "As a test of the program alone, VASP made r²SCAN+rVV10 single points on the same structures for 1099 steps of smaller fragments without spin. Its barriers differed from our DFT code's by a mean 0.004 eV (0.6% of their mean size), and by at most 0.03."], "outcome": "The top is a saddle that was converged on DFT's forces, with a negative curvature along its mode. DFT relaxations from its two sides gave the structures before and after it. Those could stop at 0.05 eV/Å, so either may be a shelf and no true minimum.", "top_above_the_reactants_eV": {"rev-vdW-DF2": 0.93, "r²SCAN+rVV10": 1.0, "optB88-vdW": 0.99, "RPBE": 1.12, "range": "0.19 eV, 19% of their mean size (0.07 eV without RPBE)"}, "reaction_energy_eV": {"rev-vdW-DF2": -0.51, "r²SCAN+rVV10": -0.59, "optB88-vdW": -0.56, "RPBE": -0.35, "range": "0.24 eV, 48% of their mean size (0.08 eV without RPBE)", "signs": "agree"}, "rates": {"about": "By transition-state theory, at kT/h over the highest in free energy of the top and the two sides, with no tunnelling, diffusion or count of equivalent paths. Where two fragments meet, a constant is per site, and is to be multiplied by both coverages. The adsorbate's atoms vibrate harmonically on a rigid slab, with imaginary modes and those under 50 cm⁻¹ raised to that, which understates the entropy of what is loosely bound.", "°C": [200, 300, 400], "forward": {"rev-vdW-DF2_zero_point_change_to_the_top_eV": -0.16, "rev-vdW-DF2_prefactor_over_the_top_at_300_°C_per_s": "1.1e+12", "log10_rate_constant_per_s": {"rev-vdW-DF2": [3.9, 5.3, 6.3], "r²SCAN+rVV10": [3.1, 4.6, 5.8], "optB88-vdW": [3.2, 4.7, 5.8], "RPBE": [1.8, 3.6, 4.9], "range": [2.1, 1.7, 1.4], "range_without_RPBE": [0.8, 0.7, 0.5]}}, "backward": {"rev-vdW-DF2_zero_point_change_to_the_top_eV": -0.09, "rev-vdW-DF2_prefactor_over_the_top_at_300_°C_per_s": "8.2e+12", "log10_rate_constant_per_s": {"rev-vdW-DF2": [-1.4, 1.1, 2.9], "r²SCAN+rVV10": [-3.1, -0.3, 1.7], "optB88-vdW": [-2.6, 0.1, 2.1], "RPBE": [-1.8, 0.8, 2.7], "range": [1.7, 1.4, 1.2], "range_without_RPBE": [1.7, 1.4, 1.2]}}}, "in_rev-vdW-DF2": {"apart": {"OH*": "O to 1 Si", "H*": "H to 1 Si", "O*": "O to 2 Si"}, "along_the_path": {"before": {"eV_against_the_top_on_the_structures_mesh": -0.42, "parting_O1–H2_Å": 0.98, "bonded": "O to 2 Si"}, "top": {"eV_against_the_top_on_the_structures_mesh": 0.0, "parting_O1–H2_Å": 1.27, "bonded": "O to 2 Si"}, "after": {"eV_against_the_top_on_the_structures_mesh": -0.82, "parting_O1–H2_Å": 2.27, "bonded": "O to 2 Si; H to 1 Ni and 1 Si"}}, "at_the_top": {"bonds_to_the_slab_Å": {"O1–Si(s)": [1.78, 1.82]}, "bader_charge_e": -1.25, "bader_charges_e": {"O1": -1.47, "H2": 0.22}, "work_function_eV": {"clean": 4.92, "with_it": 4.95}, "largest_move_of_a_slab_atom_Å": 0.36, "wavenumbers_cm-1": "1314i 310 405 500 792 952", "structure_Å": "O1 0.00 0.00 0.73; H2 -1.17 -0.44 0.47; Si(s) -0.44 1.39 -0.37; Si(s) 1.16 -0.91 -0.27"}}, "run_times": ["a search for a fragment's poses with the learned potential PET-MAD (92 atoms): 193 s on 16 vCPUs (AMD EPYC).", "a search for a step's saddles with the learned potential PET-MAD (92 atoms): 1,220 s on 16 vCPUs (AMD EPYC).", "rev-vdW-DF2 search for a saddle and its ends in our DFT code, with the learned potential PET-MAD choosing the steps (92 atoms): 528 s on 16 vCPUs (AMD EPYC).", "rev-vdW-DF2 relaxation of a slab in our DFT code (90 atoms): 40 s on 16 vCPUs (AMD EPYC).", "rev-vdW-DF2 single point on a slab in our DFT code, with a search for lower electronic states, 3 runs (90 to 92 atoms): 17 to 417 s each on 16 vCPUs (AMD EPYC).", "r²SCAN+rVV10 single point on a slab in our DFT code, with a search for lower electronic states, 2 runs (90 to 92 atoms): 106 to 237 s each on 16 vCPUs (AMD EPYC).", "optB88-vdW single point on a slab in our DFT code, with a search for lower electronic states, 2 runs (90 to 92 atoms): 37 to 66 s each on 16 vCPUs (AMD EPYC).", "RPBE single point on a slab in our DFT code, with a search for lower electronic states, 2 runs (90 to 92 atoms): 27 to 48 s each on 16 vCPUs (AMD EPYC).", "searches for saddles and their ends with a learned potential, and not DFT (92 atoms): 14 s on one shared H100.", "rev-vdW-DF2 force constants of an adsorbate by finite differences in our DFT code (92 atoms): 201 s on 16 vCPUs (AMD EPYC)."]}